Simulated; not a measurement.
{"formula": "CaBi2O4", "space_group": "C2/c", "property": "doping limits", "method": {"name": "r²SCAN supercells of the charged native defects, at one k-point, corrected for their size, and set against HSE06's band edges", "program": "VASP 6.6.1, with our DFT code for the band edges and the permittivity, and pydefect 0.10.1 for the correction", "known_error": "Where two crystals' limits differed by 0.75 eV or more, the one with the lower value had reached the higher measured carrier density in 26 of 26 p-type pairs, mostly against three oxides, and 36 of 47 n-type ones, and in wide gaps the limits can be too hopeful by 0.7 eV or more."}, "notes": ["The limits are from vacancies of Ca, Bi and O; interstitial Ca, Bi and O; the antisites O on Ca, O on Bi, Ca on O, Bi on O, Bi on Ca and Ca on Bi. Of the sites of Bi and O, only three each were calculated. Net charges are in brackets, with any spin. With its electrons paired, each is taken at its usual charges, or, if it has none, at growing charges of both signs, up to one that is too great for it, and beyond 4 only as far as its ions' full charges lead. Unpaired electrons are tried where one of those states has a level for them. A listed state needn't be the defect's stable one anywhere in the gap, and at a high charge may include carriers that the host traps beside it. The supercell has 56 atoms, and its images lie 10.2 Å apart. There, at one mean-value k-point, away from Γ, VASP relaxed 161 defect structures with PBEsol, and then, with r²SCAN, each defect's best at each charge that it held. A relaxation stops, often at its first step in the second functional, once it is predicted to gain under 4 meV more in the first or 8 meV in the second, and that gain is counted. One that runs out of steps may have up to 50 meV left. The size correction (after Kumagai and Oba) uses a static permittivity of 8 to 23 by axis.", "A limit is the Fermi level at which the first of these native defects costs nothing, and says nothing of whether a dopant dissolves or is shallow.", "The remaining notes are on the crystal's structure and ground state.", "With spin–orbit coupling a gap in r²SCAN is usually too narrow, so it needn't be nearer the real one than the gap without."], "caution": "Some of these results are doubtful; see the notes after them.", "values": {"host_band_gap_eV": 3.67, "p_type_limit_above_valence_band_eV": 1.4, "n_type_limit_below_conduction_band_eV": 0.51, "growth_for_these_limits": "the best for each doping"}, "structure": {"cell": {"a": 16.814, "b": 11.64, "c": 12.342, "beta": 125.02}, "sites": [["Ca", "8f", 0.0469, 0.1007, 0.4188], ["Ca", "8f", 0.2066, 0.2129, 0.3365], ["Bi", "8f", 0.0624, 0.4065, 0.4395], ["Bi", "8f", 0.0844, 0.26, 0.9888], ["Bi", "8f", 0.1472, 0.0976, 0.7683], ["Bi", "8f", 0.1911, 0.4618, 0.7844], ["O", "8f", 0.004, 0.1069, 0.9242], ["O", "8f", 0.0597, 0.3657, 0.6054], ["O", "8f", 0.0644, 0.2834, 0.1392], ["O", "8f", 0.1019, 0.062, 0.2844], ["O", "8f", 0.1452, 0.2722, 0.4532], ["O", "8f", 0.1873, 0.0826, 0.6356], ["O", "8f", 0.2002, 0.4899, 0.6216], ["O", "8f", 0.2239, 0.1844, 0.1595]], "relaxed_in": "r²SCAN", "starting_structure": "a calculated one from the Materials Project"}, "ground_state": {"method": "r²SCAN", "program": "our DFT code", "energy_above_hull_meV_per_atom": 0, "magnetic_order": "none"}, "notes_on_the_results": {"notes": ["Aligned by the mean electrostatic potential, HSE06's valence-band top lies 0.49 eV below r²SCAN's, and its conduction-band bottom 0.18 eV above r²SCAN's, whose gap is 2.99 eV with the supercell's settings. These values leave out spin–orbit coupling, which narrows the ground state's gap by 0.12 eV. The chemical potentials are bounded by the crystal's competing phases, calculated in our DFT code with r²SCAN at 0 K, and by O₂ at 1000 K and 1 bar, with free energies from CODATA and the NIST-JANAF tables. Any lower form of its own formula is ignored.", "p-type limit: 1.40 eV, counted from the valence-band top into the gap. With the Fermi level there, Bi on Ca (+) costs nothing. This is in the growth that favours p-type doping most, with chemical potentials, counted from the elements at 0 K, of −5.34 eV for Ca, −1.69 eV for Bi and −1.10 eV for O, in equilibrium with O₂ gas at 1000 K and 1 bar and solid CaO from the Materials Project.", "In that growth, with the Fermi level at the valence-band top, the formation energies, in the order in which the donors would pin it, are −1.40 eV for Bi on Ca (+), −1.95 eV for Bi on Ca (2+, spin 1/2), −1.92 eV for the O vacancy (2+), −2.68 eV for Bi on Ca (3+), −2.15 eV for Bi on O (5+), −0.83 eV for interstitial Ca (2+), −1.58 eV for Ca on O (4+), −1.16 eV for Bi on O (4+, spin 1/2), −0.84 eV for interstitial Bi (3+), −1.04 eV for interstitial Bi (4+, spin 1/2), 0.17 eV for Bi on O (3+), 0.31 eV for Ca on O (3+, spin 1/2), 0.73 eV for interstitial Bi (5+), 2.17 eV for O on Bi (4+, spin 1/2), 1.55 eV for interstitial Bi (2+, spin 1/2), 2.61 eV for O on Bi (3+, spin 1), 2.26 eV for Bi on O (2+, spin 1/2), 2.36 eV for Ca on O (2+), 3.03 eV for O on Bi (2+, spin 1/2), 2.50 eV for interstitial Ca (+, spin 1/2), 3.69 eV for O on Bi (+), 3.80 eV for Bi on O (+), 4.19 eV for O on Ca (+, spin 1/2) and 5.15 eV for Ca on O (+, spin 1/2). Where a defect costs more at a greater charge, by these energies it never takes that charge with the Fermi level in the gap. For a lower form of interstitial Bi (5+), O on Ca (2+), O on Ca (4+), O on Ca (3+), a lower form of Ca on O (4+) and a lower form of Bi on O (5+) there is only a rough estimate from PBEsol, by which each would pin the Fermi level later. Bi on Ca (+) has 6 O at 2.20 to 2.69 Å, where Ca had 6 O at 2.30 to 2.71 Å.", "n-type limit: 0.51 eV, counted from the conduction-band bottom into the gap. With the Fermi level there, interstitial O (2−) costs nothing. This is in the growth that favours n-type doping most, with chemical potentials, counted from the elements at 0 K, of −4.21 eV for Ca, 0.00 eV for Bi and −2.23 eV for O, in equilibrium with elemental Bi and solid CaO from the Materials Project.", "In that growth, with the Fermi level at the conduction-band bottom, the formation energies, in the order in which the acceptors would pin it, are −1.01 eV for interstitial O (2−), −0.32 eV for Ca on Bi (−), −0.84 eV for the Bi vacancy (3−), 0.01 eV for O on Bi (5−), 0.59 eV for O on Ca (4−), 0.54 eV for the Ca vacancy (2−), 1.38 eV for O on Bi (4−, spin 1/2), 1.81 eV for Bi on O (3−), 1.33 eV for the Bi vacancy (2−, spin 1/2), 2.01 eV for O on Bi (3−), 2.13 eV for O on Ca (3−, spin 1/2), 3.09 eV for Ca on O (4−), 0.82 eV for interstitial O (−, spin 1/2), 2.04 eV for Bi on O (2−, spin 1/2), 3.34 eV for Ca on O (3−, spin 1/2), 3.21 eV for O on Bi (2−, spin 1/2), 3.88 eV for O on Ca (2−), 2.16 eV for Bi on O (−), 3.04 eV for the Ca vacancy (−, spin 1/2), 4.02 eV for Ca on O (−, spin 1/2), 5.14 eV for O on Bi (−) and 5.66 eV for O on Ca (−, spin 1/2). For Ca on O (2−), a lower form of Ca on O (4−) and a lower form of Bi on O (3−) there is only a rough estimate from PBEsol, by which each would pin the Fermi level later. Interstitial O (2−) has 3 Bi at 2.30 to 2.46 Å and 1 O at 2.61 Å.", "HSE06 often falls short in a gap this wide. DD-RSH-CAM, a hybrid whose exact exchange follows the crystal's screening in r²SCAN, puts the band edges 4.6 eV apart, by our DFT code and without spin–orbit coupling. In oxides that is often 0.5 eV or more too wide. With its edges in place of HSE06's, the same defects would give a p-type limit of 2.04 eV and an n-type limit of 0.77 eV. In our tests on four oxides and nitrides, published n-type limits lay within about 0.2 eV of DD-RSH-CAM's, and three p-type ones between the two hybrids'.", "A hole or an electron in a wide orbital that is made of a band's own states is taken to move with that band's edge from r²SCAN to HSE06. The formation energies above include that change, which is 0.18 eV for interstitial Ca (+, spin 1/2).", "The remaining notes are on the crystal's structure and ground state.", "Learned potentials relaxed some other structures of this formula and put them higher, and DFT didn't calculate them, so one may still be lower.", "The ground state's band edges weren't searched for again with spin–orbit coupling, so its gap with that may be too wide.", "Without spin–orbit coupling, a wide gap in r²SCAN of an oxide of Bi is typically within about 10% of the measured edge of absorption."]}, "run_times": {"this_property": ["Our DFT code, r²SCAN single point (56 atoms, 12 k-points): 10 s on 16 vCPUs (AMD EPYC).", "Our DFT code, HSE06 single point with band energies (56 atoms, 9 k-points, bands at 1 k-point): 4.9 min on 32 vCPUs (AMD EPYC).", "Our DFT code, r²SCAN single point with band energies (56 atoms, 3×3×3 k-mesh, bands at 4 k-points): 23 s on 16 vCPUs (AMD EPYC).", "Our DFT code, r²SCAN DFPT Γ-point phonons, permittivity and Born charges with their ground state (56 atoms, 12 k-points, further k-points of its own for the field's response): 6.2 min on 16 vCPUs (AMD EPYC).", "pydefect, finite-size charge corrections, 211 runs: 2 to 3 s each on 4 vCPUs, summing to 8.1 min.", "Our DFT code, r²SCAN DFPT permittivity and Born charges with their ground state (56 atoms, 12 k-points, further k-points of its own for the field's response): 97 s on 16 vCPUs (AMD EPYC).", "Our DFT code, RPA@r²SCAN dielectric matrix at one q-point with its ground state (56 atoms, 1 k-point, 4,126 empty bands, 100 eV screening cutoff): 5.3 min on 16 vCPUs (AMD EPYC).", "Our DFT code, DD-RSH-CAM single point (56 atoms, 9 k-points): 5.2 min on 32 vCPUs (AMD EPYC).", "Our DFT code, DD-RSH-CAM's screened stand-in single point with band energies (56 atoms, 9 k-points, bands at 1 k-point): 5.7 min on 32 vCPUs (AMD EPYC).", "Its runs, timed or not, include those on the perfect crystal, and any on an element, but not those behind its hull of competing phases."]}}